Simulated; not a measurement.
{"formula": "CsSrTiI6", "space_group": "P1", "property": "effective masses", "method": {"name": "r²SCAN+U+rVV10 without spin–orbit coupling or phonons, as the bare bands' conductivity masses, averaged over each edge's carriers at 300 K", "program": "The DFT code and BoltzTraP2 26.3.1"}, "notes": ["A carrier's mass is the harmonic mean over directions.", "The distance to the next band is the least at one k-point, among the states within 0.1 eV of the edge.", "A density-of-states mass is that of one band with both spins which would hold as many carriers.", "Spin–orbit coupling on its heavy atoms can change the masses markedly.", "The moments are held in their order, which a real crystal may have lost at 300 K. Another order, even of nearly the same energy, can halve or double a heavy mass.", "These masses can depend strongly on the U, and with the same U two codes differed by a quarter in one of our tests. Real carriers in such a crystal may hop as small polarons, which are left out.", "Coordinates of k are in the reciprocal axes of the conventional cell.", "The remaining notes are on the crystal's structure and ground state.", "In our tests on five chlorides and bromides, the gap in r²SCAN with a U was up to 1.5 eV too narrow.", "r²SCAN+U+rVV10 can choose the wrong magnetic order, or give one to a crystal that really has none.", "A U can give moments to a compound with one d electron that really has none, as it does the metal SrVO₃, and VO₂, whose ions really pair.", "With a U, an order of the d orbitals can distort a crystal far more than it really does."], "caution": "Some of these results are doubtful; see the notes after them.", "values": {"electron_mass_mₑ": 7.1, "electron_masses_by_direction_mₑ": {"at 6° from b": 3.7, "at 2° from a": 9.0, "at 6° from the normal to the ab plane": 27}, "electron_density_of_states_mass_mₑ": 4.6, "effective_density_of_conduction_states_at_300_K_per_cm3": 2.5e+20, "conduction_bottom_at": "zone-boundary point k = (0, 0, 0.5)", "distance_to_the_next_conduction_band_of_its_spin_eV": 0.06, "distance_to_the_conduction_bottom_of_the_other_spin_eV": 0.7, "hole_mass_mₑ": 4.4, "hole_masses_by_direction_mₑ": {"at 14° from the normal to the bc plane": 2.4, "at 13° from c": 4.8, "at 5° from the normal to the ac plane": 18}, "hole_density_of_states_mass_mₑ": 3.1, "effective_density_of_valence_states_at_300_K_per_cm3": 1.4e+20, "valence_top_at": "zone-boundary point k = (0, 0, 0.5)", "distance_to_the_next_valence_band_of_its_spin_eV": 0.32, "distance_to_the_valence_top_of_the_other_spin_eV": 0.43}, "structure": {"cell": {"a": 6.887, "b": 7.888, "c": 7.928, "alpha": 60.53, "beta": 89.4, "gamma": 89.48}, "sites": [["Cs", "1a", 0, 0, 0], ["Sr", "1a", 0.3617, 0.3347, 0.3287], ["Ti", "1a", 0.2747, 0.6717, 0.6633], ["I", "1a", 0.0249, 0.9962, 0.5423], ["I", "1a", 0.0265, 0.464, 0.9937], ["I", "1a", 0.027, 0.5474, 0.4627], ["I", "1a", 0.5033, 0.3357, 0.7314], ["I", "1a", 0.5055, 0.7365, 0.9184], ["I", "1a", 0.5058, 0.9252, 0.3327]], "relaxed_in": "r²SCAN+U+rVV10 (U = 1.4 eV on Ti)", "starting_structure": "a calculated one from the Alexandria database"}, "ground_state": {"method": "r²SCAN+U+rVV10", "program": "dft", "energy_above_hull_meV_per_atom": 61, "magnetic_order": "ferromagnetic", "kind_of_order_is_decided_in_this_method": false}, "notes_on_the_results": {"notes": ["The remaining notes are on the crystal's structure and ground state.", "The crystal's relaxation moved far from the starting structure.", "The crystal's relaxation began in space group P312 with 9 atoms in the primitive cell, and didn't keep that symmetry.", "The magnetic order is undecided, since the lowest states are too close to rank with confidence.", "The gap depends on the order: in r²SCAN+U+rVV10 and on the same k-points, another state, with opposed spins and no net moment, has a gap that is 0.09 eV wider."], "on_the_method": {"known_error": "We have no test on magnets or on bands as narrow as its electrons' and holes', whose masses depend strongly on the functional and the U, and whose real carriers often hop as small polarons."}}, "run_times": {"this_property": ["r²SCAN+U+rVV10 single point with band energies, 4 runs (9 atoms, 120 k-points, spin-polarised): from 59 s (bands at 76 k-points) to 2.5 min (bands at 286 k-points) on 16 vCPUs (Intel Xeon), summing to 7.8 min.", "BoltzTraP2, band interpolation and Boltzmann transport (9 atoms, 7 bands, 330 irreducible k-points): 4 s on 4 vCPUs (AMD EPYC).", "Together these used 2.1 vCPU-hours."]}}